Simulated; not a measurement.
{"formula": "Rb2AgCrCl6", "space_group": "Fm-3m", "property": "band gap", "method": {"name": "HSE06, without phonons or spin–orbit coupling", "program": "dft", "known_error": "In our tests on 44 magnetic insulators of 3d metals, HSE06 missed the measured gap, mostly an edge of absorption, by 0.7 eV on average, and was usually too wide."}, "notes": ["Whether the gap is direct is judged in the zone of the magnetic cell, which is twice as large as the crystal's primitive cell and folds its bands.", "Excitations within a partly filled d shell can absorb light far below this gap.", "The remaining notes are on the crystal's structure and ground state.", "r²SCAN+U+rVV10 can choose the wrong magnetic order, or give one to a crystal that really has none."], "structure": {"cell": {"a": 10.02}, "sites": [["Rb", "8c", 0.25, 0.25, 0.25], ["Ag", "4a", 0, 0, 0], ["Cr", "4b", 0.5, 0.5, 0.5], ["Cl", "24e", 0.2643, 0, 0]], "relaxed_in": "r²SCAN+U+rVV10 (U = 1 eV on Cr)", "starting_structure": "a calculated one from the Alexandria database"}, "values": {"band_gap_eV": 2.96, "gap_type": "direct", "least_direct_gap_eV": 2.96, "sizes_of_the_largest_moments_within_atomic_spheres_μB": {"Cr": 2.79}}, "ground_state": {"method": "r²SCAN+U+rVV10", "program": "dft", "energy_above_hull_meV_per_atom": 0, "band_gap_eV": 1.96, "magnetic_order": "antiferromagnetic"}, "run_times": {"this_property": ["HSE06 single point with band energies (20 atoms, 16 k-points, bands at 2 k-points, spin-polarised): 93 s on 16 vCPUs (Intel Xeon)."]}}